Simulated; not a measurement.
{"formula": "Zr2Al", "space_group": "P6_3/mmc", "property": "vacancy", "of": {"defect": "Zr vacancy", "site": ["Zr", "2a", 0, 0, 0], "charge": 0}, "method": {"name": "r²SCAN supercell, relaxed in a fixed cell", "program": "dft", "known_error": "In 25 pure metals the vacancy's energy was 0.3 eV from the measured one on average and up to 1.1 eV off; no alloy or metallic compound was checked, and of magnetic compounds only two oxides, whose O vacancies were 0.3 and 0.9 eV too high."}, "notes": ["It is in a supercell of 48 atoms that repeats every 9.8 Å.", "In the compound the chemical potential of Zr is at most its element's, and wherever it is lower, the vacancy costs less by as much.", "An element's sites are numbered in the order in which the structure lists them."], "caution": "The crystal's structure or ground state is in some doubt; see the notes after the results.", "values": {"formation_energy_with_its_atom_put_in_its_element_eV": 2.2, "the_same_with_no_atom_moved_eV": 2.49, "element_as": "ω-Zr (space group P6/mmm, lower in r²SCAN than its usual form)", "change_of_net_moment_muB": 0.0}, "structure": {"cell": {"a": 4.899, "c": 5.937}, "sites": [["Zr", "2a", 0, 0, 0], ["Zr", "2c", "1/3", "2/3", 0.25], ["Al", "2d", "1/3", "2/3", 0.75]], "relaxed_in": "r²SCAN", "starting_structure": "a calculated one from the Materials Project"}, "ground_state": {"method": "r²SCAN", "program": "dft", "energy_above_hull_meV_per_atom": 11, "magnetic_order": "none"}, "notes_on_the_results": {"notes": ["Of the sites that DFT relaxed, the cheapest is Zr1.", "Relaxing moves the nearest atoms: 8 Zr by up to 0.12 Å inwards; 6 Al by 0.08 Å outwards.", "A learned potential (PET-OMat) gave DFT its first guesses, and found no other low minimum by pushing the atoms around this vacancy. Also relaxed: Zr2, 0.54 eV higher (its largest move is Al's 0.08 Å). That comparison is only on the relaxation's coarser k-points.", "The remaining notes are on the crystal's structure and ground state.", "Learned potentials relaxed some other structures of this formula and put them higher, and DFT didn't calculate them, so one may still be lower."]}, "run_times": {"this_property": ["The learned potential PET-OMat, relaxations of a supercell with a vacancy (47 atoms, 2 defect positions): 48 s on 16 vCPUs (AMD EPYC).", "r²SCAN relaxation in a fixed cell, 3 runs (3×3×3 k-mesh): from 18 s (47 atoms, 4 steps) to 32 s (47 atoms, 6 steps) on 16 vCPUs (AMD EPYC), summing to 69 s.", "r²SCAN single point, 7 runs (47 atoms): from 10 s (3×3×3 k-mesh) to 69 s (3×3×3 k-mesh, spin-polarised) on 16 vCPUs (AMD EPYC), summing to 4.4 min.", "r²SCAN single point, 2 runs (6 atoms): 5 s (6×6×6 k-mesh) and 18 s (1,440 k-points) on 4 vCPUs (AMD EPYC).", "Together these used 1.7 vCPU-hours.", "Its runs, timed or not, include those on the perfect crystal, but not any shared ones behind its element's energy."]}}